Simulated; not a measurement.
{"formula": "Ba2Ca6Rh", "space_group": "Fm-3m", "property": "Bader charges", "method": {"name": "r²SCAN, with Bader's analysis of the density", "program": "our DFT code", "known_error": "In our tests on over 100 crystals, our DFT code's and VASP's mean charges of an element differed by 0.01 e in the median, and by about 0.3 e at most, in perchlorates, where our DFT code's match a calculation with all the electrons."}, "notes": ["A Bader charge is not an oxidation state: in a salt it's usually smaller, and in an alloy it also counts how the atoms share the space.", "Our own script averages the atoms' charges, and gives any maximum of the density on a bond between two like atoms of a non-metal or metalloid to those atoms.", "Electrons between the atoms, as in an electride, count as an atom's unless the density has a maximum there."], "caution": "The crystal's structure or ground state is in some doubt; see the notes after the results.", "values": {"mean_charges_e": {"Ba": 0.61, "Ca": 0.4, "Rh": -3.65}, "mean_basin_volumes_Å3": {"Ba": 44.6, "Ca": 38.5, "Rh": 68.2}}, "structure": {"cell": {"a": 11.578}, "sites": [["Ba", "8c", 0.25, 0.25, 0.25], ["Ca", "24e", 0.2409, 0, 0], ["Rh", "4a", 0, 0, 0]], "relaxed_in": "r²SCAN", "starting_structure": "a calculated one from the Alexandria database"}, "ground_state": {"method": "r²SCAN", "program": "our DFT code", "energy_above_hull_meV_per_atom": 11, "magnetic_order": "none", "kind_of_order_is_decided_in_this_method": false}, "notes_on_the_results": {"notes": ["The remaining notes are on the crystal's structure and ground state.", "The magnetic order is undecided, since the runs disagree on how the lowest states rank."]}, "run_times": {"this_property": ["Our DFT code, r²SCAN single point with Bader charges (9 atoms, 6×6×6 k-mesh): 23 s on 4 vCPUs (AMD EPYC)."]}}